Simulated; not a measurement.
{"material": "amorphous SiO₂/largely crystalline HfO₂ with an oxide layer of 75% Zr and 25% Lu", "family": "dipole layers between amorphous silica and largely crystalline hafnia", "design": {"dopant": "Zr", "codopant": "Lu", "share": 25}, "added_cations_1e14_per_cm2": {"Lu": 1.81, "Zr": 5.44}, "method": "Learned potentials made this structure. NEP89 quenched the two films, and PET-MAD relaxed them, and then, with every mass set to 25 u, melted the middle of the stack at 5000 K, held it at 3200 K for 4.5 ps, cooled it to 1400 K in 9 ps and then to 100 K, and relaxed it. r²SCAN at 500 eV (PAW, Γ point, dipole correction) then relaxed it for up to 12 steps, towards 0.12 eV/Å. Atoms tagged 0 stayed where the potentials put them, and those tagged 2 moved as one body. The undoped stacks' and crystalline oxides' values were calculated beforehand in the DFT code, with the same PAW files. A threshold shift is the vacuum step of a blank, which is the same stack with a layer of HfO₂, less this stack's.", "check_against_measurements": "This method missed its check: for six elements, differences between mean shifts were 0.32 V off, where 0.25 was allowed and predicting no change gives 0.44. That supports a large change's direction, and not its size. The other quantities are unchecked. No measured shift was compared for Lu. No measured shift was compared for Zr.", "limits": "There is no silicon channel, gate metal or fixed charge, and the layer was put at the interface by hand. The potentials have no explicit long-range electrostatics. PET-MAD's energies favour large dipoles more than r²SCAN's do, so it probably exaggerates differences between layers. The slab's free faces can set its gap. The melt's height is fixed by an assumed volume for each oxide, which the added thickness mostly repeats.", "note": "This is one small glass. Its step scatters from glass to glass by 0.6 to 1.2 V, depending on the layer, so only the mean of many is a prediction. A state's shares are as the DFT code divides it among the atoms, and another division would give other shares.", "zero_of_the_shifts": "The blank only adds HfO₂ to HfO₂, which should shift nothing, yet its vacuum step lies 0.26 ± 0.05 V from that of the stack with no layer, for an unknown cause. So the zero of these shifts is unsure by about that much, and those from the blank were mostly more negative than the measured ones. This layer's mean shift is negative from the blank and positive from the stack with no layer, so the calculation doesn't show which way it moves a threshold.", "threshold_shift_of_all_cells_V": {"mean": -0.093, "standard_error": 0.061, "cells": 127, "mean_from_the_stack_with_no_layer": 0.165}, "r2SCAN": {"vacuum_step_hafnia_less_silica_eV": -1.818, "slab_gap_eV": 4.013, "highest_filled_state_shares": {"Si": 0.01, "O": 0.95, "Hf": 0.03, "Lu": 0.0, "Zr": 0.01}, "lowest_empty_state_shares": {"Si": 0.0, "O": 0.4, "Hf": 0.5, "Lu": 0.0, "Zr": 0.1}, "threshold_shift_V": -0.048, "largest_force_left_eV_per_angstrom": 0.11, "dopants": {"Lu": {"effective_coordination_number": 6.76, "oxygen_bond_angstrom": 2.339, "share_of_its_oxygens_on_Si": 0.33, "share_of_its_oxygens_on_Hf": 0.73}, "Zr": {"effective_coordination_number": 5.4, "oxygen_bond_angstrom": 2.09, "share_of_its_oxygens_on_Si": 0.27, "share_of_its_oxygens_on_Hf": 0.65}}, "Si_O_Si_bridges": 43, "oxygens_on_one_Si": 10, "O_O_bonds": 0}, "structure_from_the_learned_potentials": {"cell_angstrom": [10.5, 10.5, 29.0], "elements": "Si O O O O Si O Si O O O O O O O O Si O O O O Si Si O Si Si Si Si O O O O O O O O O Si O O O Si Si O O O Si O Si Si Si Si O O Si O O O O O O O Si Si O O Si Si O Si O O O O O O O Hf O O O O O O Hf Hf Hf Hf Hf Hf Hf O O Hf Hf Hf Hf Hf Hf Hf Hf Hf Hf O O O O O Hf O O O Hf O O Hf O O O O O O O O O O O O O Hf O O Hf O O O O O Hf O O O O O O Lu Zr O Lu O O Zr O O Zr O O Zr Zr O O O O O O Zr O", "tags": "00000110011001011111111110001000100000011011111001110100100101001111111022111212111212111222212111111221221221112122111222122212221122221112211211111111111111111111111", "positions_angstrom": [[9.438, 1.567, 7.289], [3.667, 6.087, 7.448], [10.252, 8.343, 5.669], [7.912, 2.169, 7.442], [0.241, 3.894, 8.57], [2.176, 5.37, 11.626], [5.332, 0.505, 16.685], [0.986, 3.529, 7.197], [6.335, 0.138, 7.204], [7.162, 5.583, 11.312], [5.767, 10.308, 11.024], [3.45, 8.221, 8.972], [4.907, 9.695, 5.312], [1.42, 2.001, 10.513], [9.073, 8.654, 8.168], [2.872, 4.938, 14.93], [0.139, 5.822, 13.951], [5.596, 9.416, 13.574], [2.434, 3.796, 11.945], [2.46, 1.717, 15.755], [3.607, 6.049, 11.891], [6.386, 6.805, 10.566], [6.53, 3.054, 13.251], [1.236, 5.947, 12.806], [10.4, 5.076, 9.636], [6.342, 1.71, 7.559], [2.511, 9.424, 8.382], [1.383, 8.343, 5.872], [7.97, 9.422, 12.258], [2.467, 2.821, 7.319], [5.47, 8.047, 7.252], [5.261, 2.635, 6.743], [8.005, 3.824, 13.077], [9.355, 0.16, 6.508], [1.267, 4.969, 6.523], [10.402, 2.577, 6.433], [9.43, 6.233, 8.909], [3.481, 10.419, 5.724], [10.253, 1.352, 8.683], [1.676, 10.164, 9.528], [5.304, 6.401, 9.433], [2.72, 5.62, 6.202], [4.603, 8.806, 14.731], [6.503, 2.045, 11.962], [6.014, 1.782, 9.201], [5.845, 7.767, 11.74], [2.614, 2.239, 11.581], [7.583, 8.795, 5.923], [6.082, 9.27, 6.388], [5.595, 1.41, 10.743], [6.338, 9.27, 12.142], [8.991, 7.698, 9.427], [2.229, 6.995, 5.438], [9.935, 0.253, 10.959], [9.071, 9.065, 6.579], [2.196, 9.582, 5.153], [0.551, 6.898, 15.133], [1.453, 8.596, 7.478], [3.56, 4.339, 5.536], [7.429, 7.718, 9.762], [3.37, 10.364, 7.364], [1.346, 5.594, 10.225], [4.518, 7.212, 8.261], [3.714, 2.834, 6.222], [6.792, 2.599, 14.828], [9.533, 4.535, 10.925], [9.554, 9.423, 11.822], [8.491, 5.031, 12.077], [0.114, 9.44, 13.046], [0.56, 0.787, 9.932], [4.054, 1.885, 10.926], [3.457, 1.497, 5.292], [0.197, 9.822, 21.82], [3.701, 2.048, 22.028], [3.46, 9.954, 14.924], [1.122, 9.909, 16.005], [5.41, 8.118, 20.159], [7.2, 0.576, 23.409], [5.472, 0.918, 20.681], [7.196, 9.821, 21.822], [10.394, 2.677, 17.156], [5.196, 4.339, 16.826], [0.96, 0.68, 18.381], [5.448, 6.982, 23.84], [7.271, 4.125, 19.455], [3.699, 0.574, 23.408], [10.06, 0.536, 16.683], [7.231, 7.554, 19.428], [3.546, 8.324, 19.304], [1.948, 8.413, 22.305], [8.949, 3.166, 22.324], [8.946, 4.54, 23.794], [1.949, 1.726, 23.844], [0.077, 9.72, 19.573], [5.448, 8.412, 22.304], [0.18, 2.563, 19.266], [4.334, 5.603, 13.742], [7.292, 0.653, 20.027], [6.791, 5.8, 16.533], [4.167, 4.565, 18.494], [3.859, 1.6, 19.86], [7.197, 5.832, 23.419], [3.698, 5.833, 23.418], [6.885, 2.151, 18.778], [8.947, 6.981, 23.84], [5.447, 9.787, 23.772], [0.417, 6.959, 17.933], [1.946, 4.54, 23.793], [5.449, 3.164, 22.325], [0.529, 4.515, 19.196], [6.161, 5.803, 18.727], [2.019, 2.532, 20.198], [0.198, 5.832, 23.418], [7.636, 3.978, 17.289], [3.696, 4.572, 21.839], [0.199, 0.576, 23.408], [9.676, 9.335, 17.859], [3.458, 6.437, 18.627], [1.678, 8.341, 20.134], [0.197, 4.574, 21.838], [5.448, 4.54, 23.793], [7.198, 4.574, 21.838], [3.069, 8.577, 17.349], [0.198, 2.051, 22.029], [8.951, 9.785, 23.773], [1.947, 6.982, 23.838], [4.1, 2.39, 18.046], [3.698, 7.296, 22.023], [0.197, 7.295, 22.021], [8.948, 8.411, 22.305], [8.917, 3.226, 20.211], [5.26, 3.638, 20.071], [1.95, 3.164, 22.324], [8.949, 1.724, 23.846], [7.198, 7.295, 22.022], [7.2, 2.05, 22.03], [9.783, 8.177, 10.762], [6.031, 5.954, 14.764], [0.002, 6.22, 19.75], [5.451, 1.725, 23.847], [1.949, 9.787, 23.773], [8.549, 5.877, 19.624], [9.379, 0.792, 19.899], [3.693, 9.821, 21.82], [9.079, 8.31, 20.204], [8.887, 3.32, 15.519], [7.078, 9.692, 16.702], [8.737, 9.244, 15.587], [2.411, 6.699, 16.487], [8.697, 5.819, 15.889], [3.529, 10.37, 18.961], [9.578, 7.608, 16.451], [8.02, 1.118, 16.635], [2.32, 1.324, 12.867], [6.072, 2.36, 16.869], [9.23, 6.042, 13.126], [7.604, 7.576, 17.426], [1.286, 0.191, 14.123], [1.732, 3.509, 15.844], [5.619, 8.524, 15.977], [10.309, 1.422, 14.821], [2.398, 4.519, 17.381], [3.732, 7.43, 14.618], [0.151, 4.327, 14.679], [7.031, 9.632, 18.787], [3.136, 0.128, 16.868], [5.184, 3.885, 13.193]]}, "structure_after_r2SCAN": {"cell_angstrom": [10.5, 10.5, 29.0], "elements": "Si O O O O Si O Si O O O O O O O O Si O O O O Si Si O Si Si Si Si O O O O O O O O O Si O O O Si Si O O O Si O Si Si Si Si O O Si O O O O O O O Si Si O O Si Si O Si O O O O O O O Hf O O O O O O Hf Hf Hf Hf Hf Hf Hf O O Hf Hf Hf Hf Hf Hf Hf Hf Hf Hf O O O O O Hf O O O Hf O O Hf O O O O O O O O O O O O O Hf O O Hf O O O O O Hf O O O O O O Lu Zr O Lu O O Zr O O Zr O O Zr Zr O O O O O O Zr O", "tags": "00000110011001011111111110001000100000011011111001110100100101001111111022111212111212111222212111111221221221112122111222122212221122221112211211111111111111111111111", "positions_angstrom": [[9.438, 1.567, 7.289], [3.667, 6.087, 7.448], [10.252, 8.343, 5.669], [7.912, 2.169, 7.442], [0.241, 3.894, 8.57], [2.142, 5.482, 11.468], [5.151, 0.643, 16.418], [0.986, 3.529, 7.197], [6.335, 0.138, 7.204], [7.15, 5.54, 11.156], [5.718, 10.298, 10.907], [3.45, 8.221, 8.972], [4.907, 9.695, 5.312], [1.418, 2.065, 10.422], [9.073, 8.654, 8.168], [2.768, 4.985, 14.708], [0.04, 5.933, 13.745], [5.502, 9.487, 13.438], [2.45, 3.917, 11.788], [2.26, 1.794, 15.553], [3.54, 6.214, 11.729], [6.376, 6.803, 10.505], [6.441, 3.141, 13.07], [1.156, 6.032, 12.625], [10.4, 5.09, 9.589], [6.342, 1.71, 7.559], [2.511, 9.424, 8.382], [1.383, 8.343, 5.872], [7.922, 9.475, 12.163], [2.467, 2.821, 7.319], [5.47, 8.047, 7.252], [5.261, 2.635, 6.743], [7.953, 3.866, 12.966], [9.355, 0.16, 6.508], [1.267, 4.969, 6.523], [10.402, 2.577, 6.433], [9.43, 6.233, 8.909], [3.481, 10.419, 5.724], [10.253, 1.352, 8.683], [1.69, 10.174, 9.535], [5.292, 6.372, 9.404], [2.72, 5.62, 6.202], [4.454, 8.878, 14.548], [6.465, 2.034, 11.884], [5.997, 1.807, 9.171], [5.86, 7.751, 11.701], [2.595, 2.34, 11.487], [7.583, 8.795, 5.923], [6.082, 9.27, 6.388], [5.547, 1.405, 10.677], [6.3, 9.286, 12.042], [8.974, 7.694, 9.409], [2.229, 6.995, 5.438], [9.971, 0.291, 10.971], [9.071, 9.065, 6.579], [2.196, 9.582, 5.153], [0.405, 7.011, 14.926], [1.453, 8.596, 7.478], [3.56, 4.339, 5.536], [7.407, 7.731, 9.714], [3.37, 10.364, 7.364], [1.338, 5.687, 10.072], [4.518, 7.212, 8.261], [3.714, 2.834, 6.222], [6.608, 2.729, 14.652], [9.571, 4.521, 10.888], [9.515, 9.446, 11.772], [8.465, 5.048, 11.95], [0.042, 9.407, 13.014], [0.579, 0.808, 9.916], [4.024, 1.904, 10.866], [3.457, 1.497, 5.292], [-0.107, 10.022, 21.544], [3.397, 2.248, 21.752], [3.3, 10.025, 14.692], [0.949, 10.033, 15.841], [5.123, 8.297, 19.899], [6.896, 0.776, 23.133], [5.173, 1.098, 20.414], [6.891, 10.022, 21.546], [10.193, 2.836, 16.906], [4.992, 4.484, 16.612], [0.671, 0.863, 18.205], [5.143, 7.183, 23.564], [7.009, 4.313, 19.199], [3.395, 0.774, 23.132], [9.872, 0.704, 16.434], [6.956, 7.731, 19.169], [3.265, 8.46, 19.057], [1.644, 8.613, 22.029], [8.644, 3.366, 22.048], [8.642, 4.74, 23.518], [1.645, 1.926, 23.568], [-0.226, 9.899, 19.312], [5.144, 8.613, 22.028], [-0.103, 2.744, 19.011], [4.234, 5.683, 13.552], [6.995, 0.822, 19.762], [6.618, 5.972, 16.316], [3.918, 4.711, 18.254], [3.548, 1.747, 19.604], [6.893, 6.032, 23.143], [3.393, 6.033, 23.143], [6.617, 2.339, 18.542], [8.643, 7.182, 23.564], [5.142, 9.987, 23.496], [0.187, 7.17, 17.702], [1.642, 4.74, 23.517], [5.145, 3.365, 22.049], [0.22, 4.703, 18.919], [5.903, 5.987, 18.474], [1.739, 2.766, 19.928], [-0.107, 6.032, 23.142], [7.427, 4.143, 17.063], [3.392, 4.773, 21.564], [-0.105, 0.776, 23.132], [9.38, 9.526, 17.595], [3.17, 6.562, 18.422], [1.382, 8.527, 19.873], [-0.107, 4.774, 21.562], [5.144, 4.741, 23.517], [6.894, 4.775, 21.562], [2.918, 8.691, 17.099], [-0.106, 2.251, 21.753], [8.647, 9.985, 23.497], [1.643, 7.182, 23.562], [3.862, 2.51, 17.791], [3.394, 7.496, 21.747], [-0.107, 7.496, 21.745], [8.644, 8.612, 22.029], [8.64, 3.419, 19.951], [4.983, 3.81, 19.829], [1.646, 3.365, 22.049], [8.645, 1.925, 23.57], [6.894, 7.496, 21.746], [6.896, 2.25, 21.754], [9.758, 8.198, 10.73], [5.926, 6.078, 14.534], [-0.27, 6.406, 19.495], [5.147, 1.925, 23.571], [1.645, 9.988, 23.497], [8.279, 6.06, 19.379], [9.065, 0.972, 19.658], [3.389, 10.021, 21.544], [8.78, 8.491, 19.944], [8.706, 3.486, 15.316], [6.918, 9.84, 16.461], [8.534, 9.384, 15.308], [2.21, 6.816, 16.264], [8.525, 5.966, 15.681], [3.238, 10.511, 18.723], [9.39, 7.77, 16.19], [7.836, 1.273, 16.436], [2.253, 1.477, 12.794], [5.861, 2.51, 16.637], [9.126, 6.151, 12.947], [7.44, 7.735, 17.196], [1.173, 0.285, 13.954], [1.575, 3.607, 15.598], [5.438, 8.618, 15.822], [10.165, 1.538, 14.583], [2.16, 4.652, 17.141], [3.589, 7.502, 14.429], [0.014, 4.443, 14.462], [6.752, 9.796, 18.537], [3.016, 0.249, 16.628], [5.135, 4.016, 12.901]]}, "run_times": ["melt and quench of 2 cells with the learned potential PET-MAD, 64 runs (167 atoms): 2,313 to 8,141 s each on 4 vCPUs (AMD EPYC, Intel Xeon).", "r²SCAN relaxation, 128 runs (167 atoms): 123 to 738 s each on 16 vCPUs (AMD EPYC, Intel Xeon).", "HSE06 single point, 4 runs (167 atoms): 659 to 696 s each on 16 vCPUs (AMD EPYC)."]}